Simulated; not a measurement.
{"formula": "CuInHfTe2Se", "space_group": "Cmcm", "property": "band gap", "method": {"name": "HSE06, without phonons or spin–orbit coupling, but for the values that name the coupling", "program": "dft", "known_error": "In our tests on nine compounds of Cu with an early transition metal, HSE06 was usually too wide, by 0.3 eV on average, and in two such oxides of Ag it was within 0.25."}, "notes": ["The change that spin–orbit coupling makes to the gap is from HSE06 made self-consistent with it.", "The remaining notes are on the crystal's structure and ground state.", "The ground state's two gaps alone don't show whether spin–orbit coupling has inverted the bands."], "caution": "Some of these results are doubtful; see the notes after them.", "structure": {"cell": {"a": 3.976, "b": 14.861, "c": 10.218}, "sites": [["Cu", "4c", 0, 0.4693, 0.25], ["In", "4c", 0, 0.7329, 0.25], ["Hf", "4a", 0, 0, 0], ["Te", "8f", 0, 0.363, 0.0514], ["Se", "4c", 0, 0.0638, 0.25]], "relaxed_in": "r²SCAN+rVV10", "starting_structure": "a calculated one from the Open Quantum Materials Database"}, "values": {"band_gap_eV": 0.47, "gap_type": "direct", "valence_top_at": "Γ", "conduction_bottom_at": "Γ", "least_direct_gap_eV": 0.47, "band_gap_with_spin_orbit_eV": 0.41, "least_direct_gap_with_spin_orbit_eV": 0.41}, "ground_state": {"method": "r²SCAN+rVV10", "program": "dft", "energy_above_hull_meV_per_atom": 87, "band_gap_eV": 0.18, "band_gap_with_spin_orbit_eV": 0.12, "magnetic_order": "none"}, "notes_on_the_results": {"notes": ["In so narrow a gap the coupling may have inverted the bands, which this calculation doesn't check."]}, "run_times": {"this_property": ["HSE06 single point with band energies, 6 runs (12 atoms): from 29 s (20 k-points, bands at 5 k-points) to 61 s (81 k-points, bands at 6 k-points) on 16 vCPUs (AMD EPYC), summing to 4.7 min.", "HSE06 single point, 3 runs (12 atoms): from 20 s (20 k-points) to 36 s (81 k-points) on 16 vCPUs (AMD EPYC), summing to 91 s.", "HSE06+SOC single point (12 atoms, 48 k-points): 3.0 min on 32 vCPUs (AMD EPYC).", "HSE06+SOC single point with band energies (12 atoms, 48 k-points, bands at 4 k-points): 4.4 min on 32 vCPUs (AMD EPYC).", "Together these used 5.7 vCPU-hours."]}}